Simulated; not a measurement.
{"formula": "Nb4AgAu5", "space_group": "P4/mmm", "property": "optical response and colour of a metal", "method": {"name": "r²SCAN", "program": "dft", "known_error": "In our tests on 21 metals, its reflectance near 633 nm missed the measured one by 4 percentage points in the median, but by 19 to 28 in copper, TiN and AuAl₂, and in an earlier test by 38 in VN."}, "notes": ["The spectrum is that of independent particles, without local fields or spin–orbit coupling. The free electrons' damping isn't calculated, but taken as 0.1 eV. The transitions between bands are smeared by 0.1 eV, and their lifetimes, which would smooth peaks and dips, are left out.", "A reflectance is a flat surface's at normal incidence, and the colour is that of its mirror reflection in daylight. They and ε are means over polarisations. The film is free-standing and has that mean ε, and the sunlight is AM1.5G. The sphere is far smaller than the wavelength, and a value for a range is a mean over photon energy.", "r²SCAN puts the filled d bands of Au too high, so any transitions from them begin too low, in a true metal by some tenths of an eV.", "The lowest plasmon is taken as the first energy at which ε₁ rises through zero with an ε₂ under 2, or under 5 if that zero is sharp. The strongest peak of energy loss can lie far higher. Over 8 eV ε₁ often grazes zero, so the plasmon can be many eV wide, and another zero could have counted. Its energy hasn't been tested against measurement."], "structure": {"cell": {"a": 2.892, "c": 20.793}, "sites": [["Nb", "2g", 0, 0, 0.1998], ["Nb", "2g", 0, 0, 0.3999], ["Ag", "1a", 0, 0, 0], ["Au", "1d", 0.5, 0.5, 0.5], ["Au", "2h", 0.5, 0.5, 0.1017], ["Au", "2h", 0.5, 0.5, 0.2998]], "relaxed_in": "r²SCAN", "starting_structure": "a calculated one from the Alexandria database"}, "values": {"unscreened_plasma_energy_of_free_electrons_eV": 5.96, "least_unscreened_plasma_energy_over_polarisations_eV": 3.48, "polarisation_of_plasmon_and_onset": "across c", "lowest_plasmon_eV": 12.23, "interband_onset_eV": null, "reflectance_percent": {"450 nm": 50, "550 nm": 61, "633 nm": 64, "650 nm": 65}, "permittivity_at_633_nm": {"ε1": -10, "ε2": 18}, "interband_ε2": {"0.5 eV": 85, "0.75 eV": 56, "1 eV": 36, "1.25 eV": 33, "1.5 eV": 26, "2 eV": 17, "3 eV": 13, "5 eV": 7.9}, "plasmonic_quality_−ε1/ε2_at_633_nm": 0.56, "colour_CIELAB": {"L*": 82, "a*": 0, "b*": 9, "C*": 9}, "sunlight_absorbed_by_an_opaque_piece_percent": 32, "daylight_through_a_10_nm_film_percent": 27, "width_of_hyperbolic_range_eV": 0.0, "absorption_of_a_small_sphere_in_water_um2_per_um3": {"400 to 700 nm": 18, "700 to 1350 nm": 3.9}, "mean_interband_ε2_from_800_to_2500_nm": 44}, "ground_state": {"method": "r²SCAN", "program": "dft", "energy_above_hull_meV_per_atom": 37, "magnetic_order": "none"}, "notes_on_the_results": {"notes": ["The free electrons' plasma energy is 5.96 eV (6.9 across c and 3.5 along c). The plasmon is given for light polarised across c, where the crystal conducts best. With the transitions between bands, the lowest plasmon lies at 12.23 eV, where that polarisation's ε₁ rises through zero and ε₂, with the free electrons' part, is 1.7.", "For light polarised across c, the ε₂ of the transitions between bands is already over 1 at 0.3 eV, the lowest energy that is looked at, so no onset is given. A clear window, in which it stays under 1 just above the plasmon, is looked for only where the plasmon lies under 5 eV.", "At 633 nm, by axis, ε is −13 + 21i across c and −5.8 + 14i along c. Depending on the polarisation, it reflects 68% across c and 58% along c, a contrast of 10 points.", "The absorption of a small sphere of it in water has no strong, clear peak between 0.5 and 5 eV, but rises to 56 μm² per μm³ by 5 eV. The sphere's plasmon needs ε₁ near −3.5 and a small ε₂.", "From 3.25 eV to 6.77 eV, ε₁ is negative for one polarisation and positive for another, and that is the widest of several such stretches. But to count as hyperbolic it has to be larger in size than ε₂ in both, and no such range is 0.05 eV wide. Within that stretch it comes nearest at 3.52 eV, where ε is −3.2 + 11i across c and 2.0 + 8.9i along c."]}, "run_times": {"this_property": ["r²SCAN single point with independent-particle optics (10 atoms, 484 k-points, 242-point k-mesh for the optics, 160 bands, k·p interpolation between the k-points): 1.7 min on 4 vCPUs (AMD EPYC)."]}}